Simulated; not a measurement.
{"formula": "SrAuSn2", "space_group": "Cmcm", "property": "phonon-limited electrical resistivity", "method": {"name": "An attempt at harmonic phonons and their coupling to the electrons by linear response in PBEsol, with spin–orbit coupling", "program": "dft", "known_error": "In our tests on 16 heavy metals it gave 0.6 to 1.3 times the measured resistivities, and typically 0.85 times."}, "notes": ["The second relaxation has no spin–orbit coupling.", "It's in PBEsol since we don't run r²SCAN's linear response with spin–orbit coupling.", "The remaining notes are on the crystal's structure and ground state.", "r²SCAN puts grey tin, the reference for Sn, about 0.1 eV per atom too far below white tin, the metal (against the real difference in Mehl et al., arXiv:2010.07168). So a metal's formation energy can be about 0.1 eV too high for each Sn atom, as our fit to measured intermetallics also finds, with a wide scatter. That changes its energy above the hull only where elemental Sn is a competing phase."], "values": {"resistivity_300K_microohm_cm": null}, "structure": {"cell": {"a": 4.701, "b": 20.272, "c": 4.641}, "sites": [["Sr", "4c", 0, 0.1071, 0.25], ["Au", "4c", 0, 0.3286, 0.25], ["Sn", "4c", 0, 0.4605, 0.25], ["Sn", "4c", 0, 0.7505, 0.25]], "relaxed_in": "r²SCAN", "starting_structure": "a calculated one from the Materials Cloud three-dimensional crystals database, as copied in the data set Massive Atomic Diversity"}, "ground_state": {"method": "r²SCAN", "program": "dft", "energy_above_hull_meV_per_atom": 10, "magnetic_order": "none"}, "notes_on_the_results": {"notes": ["No value is given. In PBEsol it has an imaginary harmonic phonon, of 5.1i meV at q = (0.33, 1, 0) in the reciprocal axes of the cell that is given. The crystal may distort, or be held by its atoms' own motion, or the functional may be wrong. In that phonon, Sn has 95% of the atoms' mean square displacement. That displacement is 97% along a. Of the mean square motion between Sn and its nearest neighbours (Au and Sn), nearly all is across the bonds. For the linear response, the crystal was first relaxed again in PBEsol, where its volume is 2.5% smaller and its cell's proportions change by 2%."]}, "run_times": {"this_property": ["PBEsol single point, 2 runs (8 atoms): 4 s (48 k-points) and 11 s (432 k-points) on 4 vCPUs (AMD EPYC).", "PBEsol relaxation (8 atoms, 160 k-points, 6 steps): 15 s on 4 vCPUs (AMD EPYC).", "PBEsol+SOC DFPT electron–phonon coupling with its ground state, Boltzmann resistivity and Eliashberg equations, stopped early after an imaginary phonon (8 atoms, 243 k-points, 9-point q-mesh): 10 min on 60 vCPUs (Intel Xeon).", "Together these used 10 vCPU-hours."]}}